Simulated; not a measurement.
{"formula": "Sn2ClF3", "space_group": "P2_1/m", "property": "relaxed structure and formation energy", "method": {"name": "r²SCAN+rVV10", "program": "our DFT code", "known_error": "On crystals of molecules or chains in our tests, it missed measured formation enthalpies by 0.07 eV per atom and volumes by 3% on average; but in 131 F-rich crystals, r²SCAN+rVV10, mostly without a U, made every volume smaller than the measured one, by 6% on average. Its competing phases and elements may have used any of our builds. Put on one zero, their energies agreed within 0.13 meV per atom in nine of ten, but about one magnetic run in fifty ended in another state."}, "notes": ["A learned potential took the relaxation's first steps, and DFT finished it. No distortion of lower symmetry was looked for, except any that an order of spins or orbitals brings, so the crystal may be unstable against one.", "The values with spin–orbit coupling rest on a further run, with no atom moved. All the others leave it out. In our tests on six compounds, our DFT code and VASP differed by 0.01 eV per atom on average in the coupling's effect on the formation energy.", "The hull is built from a list of measured and predicted phases of these elements, in the same method. Most of those were relaxed by a learned potential and then loosely by DFT, which in a few left the potential's cell as it was.", "A label such as F1 counts that element's sites, in the structure's order.", "The formation energy is relative to grey Sn, Cl₂ molecules and F₂ molecules.", "The gap of a halide in r²SCAN+rVV10 is typically 25 to 35% too narrow, by our tests."], "structure": {"cell": {"a": 4.309, "b": 8.29, "c": 6.89, "beta": 101.22}, "sites": [["Sn", "4f", 0.2151, 0.0221, 0.269], ["Cl", "2e", 0.4573, 0.25, 0.0199], ["F", "2e", 0.2069, 0.25, 0.4057], ["F", "4f", 0.288, 0.5389, 0.5923]], "relaxed_in": "r²SCAN+rVV10", "before_relaxation": {"source": "a calculated one from the Alexandria database", "space_group": "P2_1/m", "cell": {"a": 4.51, "b": 8.856, "c": 6.863, "beta": 96.86}, "sites": [["Sn", "4f", 0.2472, 0.0327, 0.2716], ["Cl", "2e", 0.4515, 0.25, 0.0042], ["F", "2e", 0.2223, 0.25, 0.4125], ["F", "4f", 0.2814, 0.5375, 0.5979]]}}, "values": {"formation_energy_eV_per_atom": -2.134, "energy_above_hull_meV_per_atom": 33, "cohesive_energy_eV_per_atom": 3.95, "band_gap_eV": 3.32, "gap_is_direct": false, "least_direct_gap_eV": 3.34, "density_g_per_cm3": 4.54, "volume_Å3_per_atom": 20.12, "magnetic_order": "none", "formation_energy_with_spin_orbit_eV_per_atom": -2.123, "band_gap_with_spin_orbit_eV": 3.31, "least_direct_gap_with_spin_orbit_eV": 3.32, "dimensions_of_bonding": 1, "is_polar": false, "nearest_neighbours_Å": {"Sn–F": 2.11, "Sn–Cl": 2.88}, "neighbours": {"Sn": "4 F (3 at 2.11 to 2.25 and 1 at 2.54 Å) and 1 Cl at 2.88 Å", "Cl": "2 Sn at 2.88 Å (82° apart)", "F1": "2 Sn at 2.11 Å (127° apart)", "F2": "3 Sn (1 at 2.17, 1 at 2.25 and 1 at 2.54 Å, the nearest two 111° apart)"}, "shortest_distances_of_other_pairs_Å": {"Sn–Sn": 3.64}, "lowest_mixture_of_other_formulas": [{"formula": "SnClF", "space_group": "Pnma", "share_of_atoms": 0.5, "formation_energy_eV_per_atom": -1.856, "structure_is_from": "the Materials Project"}, {"formula": "SnF2", "space_group": "Pbcn", "share_of_atoms": 0.5, "formation_energy_eV_per_atom": -2.446, "structure_is_from": "our own calculations"}], "energy_above_that_mixture_meV_per_atom": 17}, "measured": ["Measured on Sn2ClF3 (P212121): volume 20.39 Å³/atom (diffraction)."], "notes_on_the_results": {"notes": ["Through its 1 Cl and 4 F, Sn shares edges with 3 Sn, and corners with 2 Sn (Sn–F–Sn 132°).", "The strongest bonds, judged by their lengths, form chains, and the shortest contact between those is Sn–F at 2.54 Å.", "The crystal lies 33 meV per atom above another structure of this formula, one from the Materials Project in space group P2_13. That structure has a formation energy of −2.167 eV per atom and 19.2 Å³ per atom, and is listed with 24 atoms in its primitive cell. On its own mesh of k-points, that structure's gap is 3.9 eV in r²SCAN+rVV10. The Materials Project or the COD lists a sample in that space group.", "The SnF₂ in the mixture lies 5 meV per atom below a measured form, which is in space group C2/c (COD 1523455).", "No moments survive from a start with parallel spins.", "The band gap is indirect, from the zone-boundary point k = (0, 0, 0.5) to Γ. The least direct gap lies at Γ. Here k is in the reciprocal axes of the conventional cell."]}, "run_times": {"relaxation_and_ground_state": ["The learned potential PET-MAD, first guess at the structure, which DFT may not use (12 atoms): 17 s on 4 vCPUs (AMD EPYC).", "Our DFT code, r²SCAN+rVV10 single point, 2 runs (12 atoms): 8 s (24 k-points) and 26 s (40 k-points, spin-polarised) on 4 vCPUs (Intel Xeon).", "Our DFT code, r²SCAN+rVV10 relaxation, 2 runs (12 atoms): 9 s (40 k-points, 10 steps) and 13 s (162 k-points, 2 steps) on 16 vCPUs (Intel Xeon).", "Our DFT code, r²SCAN+rVV10 single point with band energies (12 atoms, 54 k-points, bands at 100 k-points): 14 s on 16 vCPUs (Intel Xeon).", "Our DFT code, r²SCAN+rVV10 single point with band energies (12 atoms, 54 k-points, bands at 20 k-points): 14 s on 4 vCPUs (Intel Xeon).", "Our DFT code, r²SCAN+rVV10+SOC single point with band energies (12 atoms, 24 k-points, bands at 13 k-points): 7 s on 16 vCPUs (AMD EPYC).", "Together these used 16 vCPU-minutes."]}}